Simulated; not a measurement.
{"formula": "CuMnTaO6", "space_group": "P4_2nm", "property": "altermagnetism and spin splitting", "method": {"name": "r²SCAN+U (U = 3 eV on Cu and 1.7 eV on Mn)", "program": "dft", "known_error": "Its classing of a given order agreed with a second analysis for all 137 antiferromagnets in our tests, so it is as sure as the calculated order and structure."}, "notes": ["These values belong to the calculated collinear order, which may well not be the real one, and another order would have others.", "The values leave out spin–orbit coupling.", "The remaining notes are on the crystal's structure and ground state.", "In our tests on ten oxides and oxychlorides of divalent Cu, the gap in r²SCAN with a U missed measured ones by 0.4 eV on average, and was from 1.0 too narrow to 0.4 too wide.", "r²SCAN+U can choose the wrong magnetic order, or give one to a crystal that really has none.", "Where Cu is beyond divalent, the gap and the moments can be false: r²SCAN with a U gave both to LaCuO₃, whose films are paramagnetic metals (Wang et al., arXiv:2504.07369, 2025)."], "caution": "The crystal's structure or ground state is in some doubt; see the notes after the results.", "structure": {"cell": {"a": 4.557, "c": 8.896}, "sites": [["Cu", "2a", 0, 0, 0], ["Mn", "2a", 0, 0, 0.3327], ["Ta", "2a", 0, 0, 0.6685], ["O", "4c", 0.1926, 0.1926, 0.4956], ["O", "4c", 0.1906, 0.1906, 0.1726], ["O", "4c", 0.206, 0.206, 0.8297]], "relaxed_in": "r²SCAN+U (U = 3 eV on Cu and 1.7 eV on Mn)", "starting_structure": "a calculated one from the Alexandria database"}, "values": {"is_altermagnet": false, "largest_spin_moment_within_a_sphere_μB": 2.57, "best_other_order_less_best_altermagnet_meV_per_magnetic_atom": -20}, "ground_state": {"method": "r²SCAN+U", "program": "dft", "energy_above_hull_meV_per_atom": 85, "magnetic_order": "antiferromagnetic"}, "notes_on_the_results": {"notes": ["In the calculated order, spins are opposed in all of the Cu–Mn pairs at 2.96 Å and in half at 3.55 Å. The real crystal's pattern can be another.", "It isn't an altermagnet, since a translation takes one spin's atoms to the other's, which makes the two spins' bands the same at every k-point. Of the orders that were searched, the best altermagnet lies 20 meV per Cu or Mn atom higher. That compares the best order of each sort on the structure and k-points of the search's rougher runs, and so leaves out what each gains by relaxing.", "The remaining notes are on the crystal's structure and ground state.", "In its magnetic order, a distortion shifts atoms by up to 0.01 Å, which is averaged out in the structure that is given."]}}